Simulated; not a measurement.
{"formula": "V2Pd3", "space_group": "I4/mmm", "property": "relaxed structure and formation energy", "method": {"name": "r²SCAN", "program": "dft", "known_error": "On magnetic metals in our tests, it missed measured formation enthalpies by 0.08 eV per atom and volumes by 2% on average. Its competing phases and elements may have used one too. Put on one zero, their energies agreed within 0.13 meV per atom in nine of ten, but about one magnetic run in fifty ended in another state."}, "notes": ["A learned potential took the relaxation's first steps, and DFT finished it. No distortion of lower symmetry was looked for, except any that an order of spins or orbitals brings, so the crystal may be unstable against one.", "The hull is built from a list of measured and predicted phases of these elements, in the same method. Most of those were relaxed by a learned potential and then loosely by DFT, which in a few left the potential's cell as it was.", "In our tests the cohesive energies of 22 transition metals missed by 0.4 eV per atom on average, and a compound carries its elements' errors in proportion.", "The states at the Fermi level are averaged over about 0.1 eV.", "A label such as Pd1 counts that element's sites, in the structure's order.", "The formation energy is relative to bcc V and fcc Pd (ferromagnetic in r²SCAN, unlike the real metal; the moments lower it by about 10 meV per atom).", "Our list of phases has no other structure of this formula, so none was compared.", "r²SCAN can give a metal moments that are too large, or that the real one lacks, and can choose the wrong order.", "r²SCAN's large moments on V made several metals' volumes over 5% too large in our tests."], "caution": "Some of these results are doubtful; see the notes after them.", "structure": {"cell": {"a": 2.751, "c": 19.212}, "sites": [["V", "4e", 0, 0, 0.3998], ["Pd", "2a", 0, 0, 0], ["Pd", "4e", 0, 0, 0.1956]], "relaxed_in": "r²SCAN", "before_relaxation": {"source": "a calculated one from the Alexandria database", "space_group": "I4/mmm", "cell": {"a": 2.726, "c": 19.457}, "sites": [["V", "4e", 0, 0, 0.4002], ["Pd", "2a", 0, 0, 0], ["Pd", "4e", 0, 0, 0.1945]]}}, "values": {"formation_energy_eV_per_atom": -0.256, "energy_above_hull_meV_per_atom": 36, "cohesive_energy_eV_per_atom": 4.59, "band_gap_eV": 0.0, "states_at_fermi_level_per_eV_per_atom": 1.06, "unenhanced_sommerfeld_coefficient_mJ_per_K2_per_mol_of_atoms": 2.49, "density_g_per_cm3": 9.62, "volume_Å3_per_atom": 14.54, "magnetic_order": "antiferromagnetic", "kind_of_order_is_decided_in_this_method": true, "net_moment_μB_per_formula_unit": 0.0, "dimensions_of_bonding": 3, "is_polar": false, "nearest_neighbours_Å": {"V–Pd": 2.67}, "neighbours": {"V": "8 Pd (4 at 2.67 and 4 at 2.74 Å) and 4 V at 2.75 Å [cuboctahedron]", "Pd1": "8 V at 2.74 Å and 4 Pd at 2.75 Å [cuboctahedron]", "Pd2": "4 V at 2.67 Å and 8 Pd (4 at 2.75 and 4 at 2.86 Å) [cuboctahedron]"}, "lowest_mixture_of_other_formulas": [{"formula": "VPd2", "space_group": "Immm", "share_of_atoms": 0.75, "formation_energy_eV_per_atom": -0.314, "structure_is_from": "the Materials Project"}, {"formula": "V3Pd2", "space_group": "I4/mmm", "share_of_atoms": 0.25, "formation_energy_eV_per_atom": -0.228, "structure_is_from": "OQMD"}], "energy_above_that_mixture_meV_per_atom": 36}, "notes_on_the_results": {"notes": ["The relaxed crystal is itself among the listed phases, one from Alexandria.", "In its magnetic order, a distortion strains the crystal by up to 0.8%, which is averaged out in the structure that is given."]}, "run_times": {"relaxation_and_ground_state": ["The learned potential PET-OMat, first guess at the structure, which DFT may not use (5 atoms): 7 s on 4 vCPUs (Intel Xeon).", "r²SCAN single point, 23 runs: from 5 s (5 atoms, 144 k-points, spin-polarised) to 38 s (10 atoms, 324 k-points, spin-polarised, light settings) on 4 vCPUs (AMD EPYC), summing to 5.8 min.", "r²SCAN single point, 10 runs (spin-polarised): from 11 s (10 atoms, 324 k-points, light settings) to 89 s (20 atoms, 400 k-points) on 16 vCPUs (AMD EPYC), summing to 4.5 min.", "r²SCAN relaxation, 4 runs (5 atoms): from 15 s (1,323 k-points, 5 steps) to 23 s (512 k-points, spin-polarised, 6 steps) on 4 vCPUs (AMD EPYC), summing to 82 s.", "r²SCAN relaxation, 4 runs (spin-polarised): from 17 s (10 atoms, 315 k-points, 6 steps) to 1.8 min (20 atoms, 144 k-points, 7 steps) on 16 vCPUs (AMD EPYC), summing to 3.3 min.", "r²SCAN single point with band energies (10 atoms, 784 k-points, bands at 431 k-points, spin-polarised): 33 s on 16 vCPUs (AMD EPYC).", "Together these used 2.7 vCPU-hours."]}}